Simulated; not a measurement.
{"formula": "NaCu2AsSe4", "space_group": "I-42m", "property": "band gap", "method": {"name": "HSE06, without phonons or spin–orbit coupling, but for the values that name the coupling", "program": "dft", "known_error": "In our tests on 80 compounds of Cu or Ag, HSE06 missed the measured gap by 0.35 eV on average, and was usually too narrow."}, "notes": ["Coordinates of k are in the reciprocal axes of the conventional cell."], "values": {"band_gap_eV": 1.22, "gap_type": "indirect, but nearly direct", "valence_top_at": "zone-boundary point k = (0.5, 0.5, 0)", "conduction_bottom_at": "Γ", "least_direct_gap_eV": 1.25, "least_direct_gap_at": "Γ", "band_gap_with_spin_orbit_eV": 1.22}, "structure": {"cell": {"a": 6.095, "c": 10.146}, "sites": [["Na", "2a", 0, 0, 0], ["Cu", "4d", 0, 0.5, 0.25], ["As", "2b", 0, 0, 0.5], ["Se", "8i", 0.2193, 0.2193, 0.3573]], "relaxed_in": "r²SCAN", "starting_structure": "a calculated one from the Alexandria database"}, "ground_state": {"method": "r²SCAN", "program": "dft", "energy_above_hull_meV_per_atom": 47, "band_gap_eV": 0.45, "magnetic_order": "none"}, "notes_on_the_results": {"notes": ["Spin–orbit coupling doesn't change the gap in r²SCAN on this structure, and so is taken not to change HSE06's."]}, "run_times": {"this_property": ["HSE06 single point with band energies (8 atoms, 75 k-points, bands at 6 k-points): 20 s on 16 vCPUs (AMD EPYC).", "r²SCAN+SOC single point with band energies (8 atoms, 75 k-points, with a search for the band edges over many further k-points): 17 s on 16 vCPUs (AMD EPYC).", "Together these used 9.9 vCPU-minutes.", "Of these, the runs added for a study of the band edges with spin–orbit coupling (methods run: r²SCAN+SOC) used 4.5 vCPU-minutes.", "A calculation may also rest on runs that weren't added for it."]}}